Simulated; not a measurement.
{"formula": "C16H20Cl2CuN8O6", "space_group": "P-1", "property": "Bader charges", "method": {"name": "r²SCAN+rVV10, with Bader's analysis of the density", "program": "our DFT code", "known_error": "In our tests on over 100 crystals, our DFT code's and VASP's mean charges of an element differed by 0.01 e in the median, and by about 0.3 e at most, in perchlorates, where our DFT code's match a calculation with all the electrons."}, "notes": ["Sites are numbered by element in the order of the structure's list, and are given only where an element's atoms differ by 0.05 e or more.", "A Bader charge is not an oxidation state: in a salt it's usually smaller, and in an alloy it also counts how the atoms share the space.", "Our own script averages the atoms' charges, and gives any maximum of the density on a bond between two like atoms of a non-metal or metalloid to those atoms.", "The remaining notes are on the crystal's structure and ground state.", "r²SCAN binds monovalent Cu in oxides too weakly against divalent Cu and the metal, by about 0.1 eV for each Cu atom in our test against measurement. So it makes Cu₂O unstable against CuO and Cu, though the real one is stable. r²SCAN binds monovalent Cu in halides too weakly against divalent Cu and the metal, by 0.3 to 0.5 eV for each Cu atom in our tests against measurement. So it makes the real CuCl, CuBr and CuI unstable, and halides with less Cu too stable.", "Without a U, the gap in r²SCAN+rVV10 of a compound with moments on an open d shell can be several times too narrow.", "r²SCAN+rVV10 can choose the wrong magnetic order, or give one to a crystal that really has none."], "caution": "The crystal's structure or ground state is in some doubt; see the notes after the results.", "values": {"mean_charges_e": {"Cu": 1.12, "C": 0.85, "O": -1.21, "N": -1.28, "H": 0.2, "Cl": -0.65}, "charges_of_unlike_sites_e": {"C1": 0.27, "C2": 0.28, "C3": 1.5, "C4": 0.57, "C5": 0.63, "C6": 0.55, "C7": 1.07, "C8": 1.92, "H1": 0.1, "H2": 0.09, "H3": 0.09, "H4": 0.08, "H5": 0.09, "H6": 0.59, "H7": 0.13, "H8": 0.12, "H9": 0.18, "H10": 0.58}, "mean_basin_volumes_Å3": {"Cu": 9.9, "C": 7.5, "O": 17.6, "N": 11.9, "H": 4.7, "Cl": 29.7}}, "structure": {"cell": {"a": 7.579, "b": 7.993, "c": 9.847, "alpha": 98.8, "beta": 103.18, "gamma": 118.6}, "sites": [["Cu", "1a", 0, 0, 0], ["C", "2i", 0.1068, 0.2625, 0.4947], ["C", "2i", 0.203, 0.6715, 0.2974], ["C", "2i", 0.2382, 0.3926, 0.2183], ["C", "2i", 0.3742, 0.3111, 0.2276], ["C", "2i", 0.379, 0.84, 0.7506], ["C", "2i", 0.411, 0.0483, 0.1485], ["C", "2i", 0.4143, 0.579, 0.6753], ["C", "2i", 0.4504, 0.2977, 0.6], ["O", "2i", 0.05, 0.2973, 0.1369], ["O", "2i", 0.3554, 0.6356, 0.0063], ["O", "2i", 0.3706, 0.1245, 0.5294], ["N", "2i", 0.2906, 0.1264, 0.1405], ["N", "2i", 0.2915, 0.6566, 0.6635], ["N", "2i", 0.3325, 0.3883, 0.5898], ["N", "2i", 0.3344, 0.5836, 0.3091], ["H", "2i", 0.011, 0.1724, 0.5529], ["H", "2i", 0.052, 0.3589, 0.464], ["H", "2i", 0.0929, 0.1625, 0.3991], ["H", "2i", 0.0617, 0.5785, 0.3235], ["H", "2i", 0.1509, 0.6705, 0.1846], ["H", "2i", 0.2763, 0.4936, 0.9537], ["H", "2i", 0.2805, 0.9043, 0.7433], ["H", "2i", 0.2973, 0.8222, 0.3731], ["H", "2i", 0.3432, 0.8993, 0.0762], ["H", "2i", 0.5041, 0.6754, 0.0481], ["Cl", "2i", 0.1452, 0.1682, 0.8389]], "relaxed_in": "r²SCAN+rVV10", "starting_structure": "a measured one from the Crystallography Open Database"}, "ground_state": {"method": "r²SCAN+rVV10", "program": "our DFT code", "energy_above_hull_meV_per_atom": 189, "magnetic_order": "ferromagnetic", "kind_of_order_is_decided_in_this_method": false}, "notes_on_the_results": {"notes": ["The remaining notes are on the crystal's structure and ground state.", "Its volume ends 7% smaller than in the measured structure from which it began. The calculation leaves out thermal and zero-point expansion.", "The magnetic order is undecided, since the lowest states are too close to rank with confidence. The spins lie 7.6 Å or more apart and hardly couple, so they would be paramagnetic at all but the lowest temperatures."]}, "run_times": {"this_property": ["Our DFT code, r²SCAN+rVV10 single point with Bader charges (53 atoms, 96 k-points, spin-polarised): 62 s on 16 vCPUs (AMD EPYC)."]}}